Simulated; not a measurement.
{"formula": "Y2IrB6", "space_group": "Pbam", "property": "electric field gradients and quadrupole couplings", "method": {"name": "r²SCAN", "program": "dft", "known_error": "These runs use's own PAW data, which differ from the ground state's."}, "notes": ["The gradients are for atoms at rest. Vzz is the tensor's principal value of largest size. A coupling is the size of eQVzz/h, for the isotope's tabulated quadrupole moment Q (Stone, IAEA, INDC(NDS)-0833, 2021). A site's number counts its element's sites in the structure's order.", "Spin–orbit coupling is left out, which can move the gradients at and beside Ir. In our tests it moved some heavy elements' by next to nothing, and Bi's in Bi₂Se₃ by over half."], "caution": "Some of these results are doubtful; see the notes after them.", "values": {"sites": {"Y1": {"Vzz_1e21_V_per_m2": -1.18, "asymmetry": 0.69}, "Y2": {"Vzz_1e21_V_per_m2": -3.47, "asymmetry": 0.37}, "Ir": {"Vzz_1e21_V_per_m2": -8.15, "asymmetry": 0.15, "Vzz_axis": "at 51° to its shortest bond (to B)", "isotope": "191Ir", "quadrupole_coupling_size_MHz": 161, "highest_NQR_line_MHz": 80.8}, "B1": {"Vzz_1e21_V_per_m2": 0.79, "asymmetry": 0.53, "isotope": "11B", "quadrupole_coupling_size_MHz": 0.774, "highest_NQR_line_MHz": 0.405}, "B2": {"Vzz_1e21_V_per_m2": 1.05, "asymmetry": 0.07, "isotope": "11B", "quadrupole_coupling_size_MHz": 1.03, "highest_NQR_line_MHz": 0.513}, "B3": {"Vzz_1e21_V_per_m2": 1.18, "asymmetry": 0.03, "isotope": "11B", "quadrupole_coupling_size_MHz": 1.16, "highest_NQR_line_MHz": 0.578}, "B4": {"Vzz_1e21_V_per_m2": 1.33, "asymmetry": 0.46, "isotope": "11B", "quadrupole_coupling_size_MHz": 1.3, "highest_NQR_line_MHz": 0.674}, "B5": {"Vzz_1e21_V_per_m2": 0.98, "asymmetry": 0.85, "isotope": "11B", "quadrupole_coupling_size_MHz": 0.958, "highest_NQR_line_MHz": 0.533}, "B6": {"Vzz_1e21_V_per_m2": 1.03, "asymmetry": 0.25, "isotope": "11B", "quadrupole_coupling_size_MHz": 1.01, "highest_NQR_line_MHz": 0.513}}}, "structure": {"cell": {"a": 9.214, "b": 11.534, "c": 3.637}, "sites": [["Y", "4g", 0.0549, 0.1241, 0], ["Y", "4g", 0.1765, 0.4124, 0], ["Ir", "4g", 0.1388, 0.6783, 0], ["B", "4h", 0.0166, 0.2866, 0.5], ["B", "4h", 0.0527, 0.5668, 0.5], ["B", "4h", 0.1178, 0.9675, 0.5], ["B", "4h", 0.1342, 0.8146, 0.5], ["B", "4h", 0.2066, 0.233, 0.5], ["B", "4h", 0.2479, 0.5791, 0.5]], "relaxed_in": "r²SCAN", "starting_structure": "a calculated one from the Open Quantum Materials Database"}, "ground_state": {"method": "r²SCAN", "program": "dft", "energy_above_hull_meV_per_atom": 38, "magnetic_order": "none"}, "notes_on_the_results": {"notes": ["By Löwdin's projections in the DFT code, Ir's d orbitals hold 7.65 electrons, and dxy + dx²−y² − (dxz + dyz)/2 − dz² is −0.14, with z along the axis of Vzz. These counts move charge from anions to cations, so they compare only between sites with like neighbours, and to about 0.03 electron. A positive imbalance makes Vzz more positive, but uneven p orbitals, which aren't counted, often outweigh it.", "The gradient at Ir is less sure than the known error says.", "At Y1, Y2, B1, B2, B3, B4, B5 and B6, a coarser mesh of k-points may change the gradient by up to a quarter, or by 0.04 × 10²¹ V/m² where it is small.", "Where the asymmetry is near 1, Vzz's sign and axis say little."]}, "run_times": {"this_property": ["r²SCAN single point with electric field gradients (36 atoms, 240 k-points): 1.7 min on 4 vCPUs (Intel Xeon).", "r²SCAN single point with electric field gradients on a coarser k-mesh as a check (36 atoms, 144 k-points): 59 s on 4 vCPUs (Intel Xeon).", "r²SCAN single point (36 atoms, 240 k-points): 29 s on 16 vCPUs (AMD EPYC).", "Together these used 19 vCPU-minutes."]}}